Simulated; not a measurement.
{"formula": "Ta2MnRh9", "space_group": "P4/mmm", "property": "plasma frequency and Fermi velocity", "method": {"name": "r²SCAN", "program": "The DFT code and BoltzTraP2 26.3.1", "known_error": "In our tests on 28 metals, its plasma frequencies missed the measured ones by 13% in the median and were mostly too high, most of all in the magnets Fe and FeSn, at 1.7 and 2.6 times the measured."}, "notes": ["BoltzTraP2 interpolated the bands from 1944 irreducible k-points. The sums over the Fermi surface are at 300 K, without spin–orbit coupling. The plasma frequency is Drude's, unscreened. All electrons are taken to have one mean free path λ, which isn't calculated. Correlations that make electrons heavier are left out.", "These are the figures of the magnetic order that is given, and can change much with that order.", "The remaining notes are on the crystal's structure and ground state.", "r²SCAN can give a metal moments that are too large, or that the real one lacks, and can choose the wrong order."], "caution": "The crystal's structure or ground state is in some doubt; see the notes after the results.", "values": {"plasma_frequency_eV": 4.96, "rms_fermi_velocity_1e5_m_per_s": 4.33, "resistivity_times_mean_free_path_1e-16_ohm_m2": 9.57, "lowest_plasma_frequency_eV": 4.31, "highest_plasma_frequency_eV": 5.26, "resistivity_times_mean_free_path_along_best_axis_1e-16_ohm_m2": 8.48, "resistivity_times_mean_free_path_along_worst_axis_1e-16_ohm_m2": 12.9, "spin_polarisation_of_current_percent": -11}, "structure": {"cell": {"a": 3.851, "c": 11.512}, "sites": [["Ta", "2g", 0, 0, 0.3293], ["Mn", "1a", 0, 0, 0], ["Rh", "1c", 0.5, 0.5, 0], ["Rh", "2e", 0, 0.5, 0.5], ["Rh", "2h", 0.5, 0.5, 0.3332], ["Rh", "4i", 0, 0.5, 0.1661]], "relaxed_in": "r²SCAN", "starting_structure": "a calculated one from the Alexandria database"}, "ground_state": {"method": "r²SCAN", "program": "dft", "energy_above_hull_meV_per_atom": 4, "magnetic_order": "ferromagnetic", "kind_of_order_is_decided_in_this_method": false}, "notes_on_the_results": {"notes": ["The plasma frequency is 5.26 eV in the ab plane and 4.31 along c, with a root mean square of 4.96.", "The resistivity times λ is 8.48 × 10⁻¹⁶ Ω m² in the ab plane and 12.9 along c, with a harmonic mean of 9.57.", "The mean plasma frequency is 3.31 eV for the majority spin and 3.69 eV for the minority spin, which add in squares. In these sums the two spins have 0.44 and 0.27 states per eV and atom, with root-mean-square velocities of 3.69 and 5.20 × 10⁵ m/s. With one relaxation time, the current's spin polarisation is 11%, in favour of the minority spin.", "The remaining notes are on the crystal's structure and ground state.", "The magnetic order is undecided, since the lowest states are too close to rank with confidence."]}, "run_times": {"this_property": ["r²SCAN single point with band energies, 14 runs (12 atoms, 648 k-points, spin-polarised): from 17 s (bands at 56 k-points) to 48 s (bands at 320 k-points) on 16 vCPUs, summing to 7.8 min.", "BoltzTraP2, band interpolation and Boltzmann transport, 5 runs (12 atoms, 28 bands): from 8 s (56 irreducible k-points) to 40 s (1,944 irreducible k-points) on 4 vCPUs (AMD EPYC), summing to 90 s.", "Together these used 2.2 vCPU-hours."]}}